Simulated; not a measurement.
{"formula": "Nb2Pt9Cu", "space_group": "P4/mmm", "property": "orbital make-up of the electronic states", "method": {"name": "r²SCAN, with Löwdin's projections of the states", "program": "our DFT code", "known_error": "In our tests on 61 crystals, our DFT code and VASP agreed within 0.05 eV on a centre and 1 point on a share nine times in ten, but another choice of orbitals often changes a share by 10 to 60% of itself, and typically moves a centre by 0.1 eV, or by 0.3 for an early metal's d and 0.7 for a metal's p."}, "notes": ["Our DFT code projects the states on free atoms' orbitals, made orthogonal by Löwdin's method, and our own script averages over energy, so counts and shares are approximate.", "A shell's centre is the mean energy of the middle 80% of its filled states, over all its element's atoms, and its marks are the means around their 10% and 90% points. Its count includes its share of the bonds, so a formally empty shell has one too.", "Energies are from the Fermi level, and states are counted down to −12 eV, or −17 for Nb 4d. A shell may have gaps between its marks, so its centre is a mean and needn't be a level. Weight in a distant band can pull a mark far out, and the centre too.", "Densities of states are of both spins, and are converged to about 5%, except beside narrow peaks and in dips. Those at the Fermi level are averaged over about 0.1 eV, so beside a steep edge they take in its tail.", "The rest of the states lies in shells that aren't named, such as most elements' outer s, or in no orbital, as between the atoms. Most metals' empty p shells aren't projected on, so their neighbours' counts and shares take in part of that weight.", "These states are calculated without spin–orbit coupling, which would split Pt 5d."], "values": {"filled_shells": {"Nb 4d": {"electrons_per_atom": 4.0, "centre_eV": -4.02, "lower_mark_eV": -6.8, "upper_mark_eV": -1.0}, "Pt 5d": {"electrons_per_atom": 8.9, "centre_eV": -3.84, "lower_mark_eV": -6.3, "upper_mark_eV": -1.2}, "Cu 3d": {"electrons_per_atom": 9.8, "centre_eV": -1.93, "lower_mark_eV": -3.7, "upper_mark_eV": -0.9}}, "states_at_the_fermi_level_per_eV_per_atom": 0.43, "mean_states_per_eV_per_atom_in_ranges_from_the_fermi_level": {"−1.5 to 0 eV": 0.92, "−0.3 to 0 eV": 0.66, "0 to 0.3 eV": 0.25, "0 to 1.5 eV": 0.78}, "shares_at_the_fermi_level_percent": {"Pt 5d": 74, "Nb 4d": 11, "Cu 3d": 5, "the rest": 9}, "states_at_the_fermi_level_per_eV_per_atom_of_its_element": {"Nb 4d": 0.29, "Pt 5d": 0.42, "Cu 3d": 0.28}}, "structure": {"cell": {"a": 3.958, "c": 11.692}, "sites": [["Nb", "2g", 0, 0, 0.3221], ["Pt", "1c", 0.5, 0.5, 0], ["Pt", "2e", 0, 0.5, 0.5], ["Pt", "2h", 0.5, 0.5, 0.3338], ["Pt", "4i", 0, 0.5, 0.1657], ["Cu", "1a", 0, 0, 0]], "relaxed_in": "r²SCAN", "starting_structure": "a calculated one from the Alexandria database"}, "ground_state": {"method": "r²SCAN", "program": "our DFT code", "energy_above_hull_meV_per_atom": 11, "magnetic_order": "none"}, "notes_on_the_results": {"notes": ["Within 1.5 eV of the Fermi level the density of states, per eV and atom and averaged over about 0.1 eV, is highest (1.43) at +0.85 eV. Within 1.5 eV of the Fermi level it is lowest (0.18) at +0.25 eV."]}, "run_times": {"this_property": ["Our DFT code, r²SCAN single point with density of states (12 atoms, 243 k-points, 1,734-point k-mesh for the density of states): 23 s on 16 vCPUs (AMD EPYC)."]}}